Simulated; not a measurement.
{"kind": "the pinning of a ferroelectric domain wall by a point defect", "material": "ZrO₂", "phase": "the polar orthorhombic phase (Pca2₁), with its long axis a, its polar and spacer layers of oxygen stacked along b, and its polar axis c. Its non-polar parent is taken as the cubic fluorite", "condition": "on its own relaxed lattice", "wall": "180° wall on (010), with the tetragonal pattern kept and the polar layers in register", "domains": "B is A under the operation (−a,b,−c) about a cation's site of the cubic fluorite. The tetragonal pattern is the oxygen columns' alternating shift along a.", "route": "As the wall moves, each oxygen stays within its own tetrahedron of cations.", "defect": "Y in place of Zr paired with a vacancy of O, with a charge of +1", "site": "at (0, 0, 0) and (0.25, −0.25, 0.25) of the non-polar parent's cell. The oxygen's site has 3 cation neighbours in A and 3 in B", "method": "Plane-wave PAW DFT at 0 K, with no applied field and no zero-point energy, in our DFT code, whose builds are named with the runs below. The main method is r²SCAN+rVV10, on whose forces the structures were relaxed. The periodic cell has 264 sites and two walls, and is 56 Å long. Its vectors are held at the clean cell's, midway through a step. The defect repeats every 7.3 Å along the wall, one to 54 Å², and every energy is for that area. A uniform background balances its charge, with no correction. Its images make a charged sheet, whose field can attract a wall that is more polarisable than a domain. One wall was put at 4 places, 5.1 Å apart. At each, the defect began on its own site, wherever the switching had carried that, and its diffusion wasn't searched. Deep in a domain the defect lies 15.9 Å or more from either wall. Each time DFT relaxed it, the learned potential PET-MAD then relaxed 11 shaken copies, and DFT tried the lowest other forms that it found, and those from the wall's other places, if any. PET-MAD also relaxed up to 22 starts each time with one nearby oxygen moved by about 1 Å. DFT tried up to three low forms from those, and any like forms from the other places, short of a hop, which lowered none of the structures. Switching carries one part of the defect along, and a wall that leaves it behind wasn't calculated. A wall's stated distance leaves out any slide or lean of under a fifth of a step. At its lowest place, the host's moves and any empty site count from a clean cell whose wall lies only about there, which can shift them by 0.1 Å or more. A climbing elastic band joins each place to the next. It began on the clean wall's path, and on another too where PET-MAD found a lower one from other orders of the moving rows. The values in r²SCAN, PBEsol, LDA and HSE06 are single points on the main method's structures, stretched to each one's own lattice, which tend to agree better than separate relaxations would. At this wall the LDA can favour the form halfway through a step, where it usually has no point. So its barriers, which count from a band's ends, can lie far under its highest climbs, as they did by 21 to 69% in three alloys that are rich in Zr. Our DFT code's energies are on a shifted 2×2×1 k-mesh, at a cutoff of 540 eV (510 in HSE06). Its search for lower electronic states was on for each of those points, which were closed shells, without spin.", "numerical_checks": "For 55 cases in AlN, GaN and ZnO, a cell of 1.5 or 2 times the area, with longer columns, changed 54 bindings by 0.012 eV on average (7% of their mean size, and 0.15 eV at most, though some under 0.04 eV rose by half or more), and one by 0.22 eV, or 46% (GaN's N vacancy with a charge of +3, which took another form in the wider cell). But the barrier through the defect, less the clean wall's, fell in 46 of the 47 that have one, on average by about 100% of its mean size, and in nine enough to change its sign. For six at HfO₂'s Pbca wall, at twice the area, they were 7% and 104%, and for a charged vacancy the second changed sign. At another of HfO₂'s (010) walls three bindings fell by 8 to 38%, most for a charged vacancy that had held the wall partway through a step. So barriers, and such bindings, hold only for the cell that is named. Other walls of fluorites, and the niobates, hadn't been compared so. In 16 cases VASP's bindings on the same structures differed by 4% on average. Three times as many shaken copies changed none of 15 defects in AlN, HfO₂ and PbTiO₃ by over 1 meV, but shakes can miss a lower form altogether. Only fluorites can have had such starts, and the method says if they did. ", "lab_check": "No measured wall energy, barrier or binding energy was found for HfO₂ or ZrO₂, so these values are unchecked. Of the first twelve 180° walls calculated in Hf₀.₅Zr₀.₅O₂, the main method's lowest is the one that is locally Pbca, which is the one that has been imaged (PMC8814215). That is a weak test, since earlier calculations agree. A preprint's line scans find more La at two of HfO₂'s walls than in the domains (arXiv:2603.15041), and our mark, set beforehand, was that La paired with a vacancy binds by over 0.05 eV at more than half of the walls. It does so at four of the six that were calculated, one of them by only 0.07 eV, and the other two give no binding, since the vacancy hops. That too is weak, as it tests only a sign, and our rule for telling a hop was settled after those runs.", "doubts": ["Some of these results are doubtful; see the notes after them."], "frame": "The wall lies in the xy plane, with the domain A above it and B below, and a step moves it upwards, so that B grows. From the non-polar parent, A's cations are shifted against its anions towards +x, and B's towards −x, and at a 90° wall both towards +z as well. A row is a line of atoms along x.", "clean_wall's_barrier_eV": {"r²SCAN+rVV10": 0.096, "r²SCAN": 0.056, "PBEsol": 0.098, "LDA": 0.174, "HSE06": 0.041}, "from_the_last_filled_level_to_the_first_empty_one_on_the_k-mesh_deep_in_A_deep_in_B_and_at_the_lowest_place_eV": {"about": "The charged sheet bends the bands across this cell, which can narrow these by 1 eV or more, and in a squat cell its images can widen them. So they're neither the crystal's gap nor a lone defect's level.", "r²SCAN+rVV10": [3.19, 3.23, 3.66], "HSE06": [4.22, 4.25, 4.69], "with_the_walls_and_no_defect": {"r²SCAN+rVV10": 4.56, "HSE06": 5.69}}, "structure_in_r²SCAN+rVV10": {"about": "The atoms within 3.9 Å of the first-named part of the defect at the lowest of the wall's places, in Å from it.", "atoms": ["Y 0.000 0.000 0.000", "O -1.353 -1.110 1.243", "O 1.400 1.283 1.143", "O 1.416 -1.105 -1.340", "O -1.165 1.217 -1.490", "O 1.301 -1.537 1.215", "O -1.191 -1.592 -1.320", "O -1.271 1.584 1.302", "Zr -2.381 -2.541 0.174", "Zr 2.514 0.005 2.480", "Zr -2.497 -0.047 -2.498", "Zr 0.018 -2.454 2.559", "O 0.778 -0.623 3.475", "Zr 0.181 -2.511 -2.606", "Zr -2.596 -0.027 2.548", "Zr -2.502 2.672 -0.004", "Zr 2.581 -2.599 -0.004", "O 1.285 1.141 -3.265", "Zr 2.734 -0.066 -2.532", "Zr -0.072 2.825 2.500", "O 3.500 1.102 -1.075", "Zr 2.702 2.731 0.174", "Zr 0.025 2.762 -2.706"]}, "notes_on_the_results": {"doubts": ["Deep in A the search also found a form that is 0.49 eV lower in r²SCAN+rVV10. It isn't counted, since an atom had hopped or too much of the host had moved, so the form that is counted is only metastable.", "At 2 of its places the flat wall was no minimum, and all or part of it moved with no barrier."]}, "run_times": ["r²SCAN+rVV10 relaxation of the unit cell in our DFT code, with starts or steps proposed by the learned potential PET-MAD, and its Berry phases (12 atoms): 42 s on 8 vCPUs (AMD EPYC).", "r²SCAN+rVV10 relaxations and elastic bands of a clean wall in our DFT code, with starts or steps proposed by the learned potential PET-MAD and a rough term for long-range fields (132 atoms): 6,799 s on 16 vCPUs (Intel Xeon).", "r²SCAN+rVV10 single points in our DFT code, with a search for lower electronic states, 3 runs (132 to 264 atoms): 1,105 to 3,889 s each on 16 vCPUs (Intel Xeon, Intel Xeon 6975P-C).", "r²SCAN+rVV10 relaxations and elastic bands of the clean wall in the defect's cell, in our DFT code, with starts or steps proposed by the learned potential PET-MAD (264 atoms): 3,686 s on 32 vCPUs (Intel Xeon).", "r²SCAN+rVV10 relaxations of the defect with the wall at one place, in our DFT code, with starts or steps proposed by the learned potential PET-MAD, 6 runs (263 atoms): 556 to 1,217 s each on 16 vCPUs (AMD EPYC, Intel Xeon).", "r²SCAN+rVV10 relaxations in our DFT code, where the defect's forms at the wall's places differed, from each other's (263 atoms): 4,385 s on 16 vCPUs (Intel Xeon).", "a search by the learned potential PET-MAD for forms of the defect with one anion moved far, and r²SCAN+rVV10 relaxations in our DFT code of any low ones, 6 runs (263 atoms): 244 to 1,124 s each on 16 vCPUs (AMD EPYC, Intel Xeon).", "r²SCAN+rVV10 elastic bands of one step of the wall, in our DFT code, with starts or steps proposed by the learned potential PET-MAD, 3 runs (263 atoms): 2,757 to 6,385 s each on 16 vCPUs (Intel Xeon).", "r²SCAN relaxation of the unit cell in our DFT code, with starts or steps proposed by the learned potential PET-MAD, and its Berry phases (12 atoms): 49 s on 8 vCPUs (AMD EPYC).", "r²SCAN single points in our DFT code, with a search for lower electronic states, 2 runs (263 to 264 atoms): 2,445 to 5,292 s each on 16 vCPUs (Intel Xeon).", "PBEsol relaxation of the unit cell in our DFT code, with starts or steps proposed by the learned potential PET-MAD, and its Berry phases (12 atoms): 51 s on 8 vCPUs (AMD EPYC).", "PBEsol single points in our DFT code, with a search for lower electronic states, 2 runs (263 to 264 atoms): 599 to 894 s each on 16 vCPUs (Intel Xeon).", "LDA relaxation of the unit cell in our DFT code, with starts or steps proposed by the learned potential PET-MAD, and its Berry phases (12 atoms): 42 s on 8 vCPUs (AMD EPYC).", "LDA single points in our DFT code, with a search for lower electronic states, 2 runs (263 to 264 atoms): 465 to 1,425 s each on 16 vCPUs (AMD EPYC, Intel Xeon).", "HSE06 relaxation of the unit cell in our DFT code, with starts or steps proposed by the learned potential PET-MAD (12 atoms): 51 s on 8 vCPUs (AMD EPYC).", "HSE06 single points in our DFT code, with a search for lower electronic states, 2 runs (263 to 264 atoms): 7,630 to 11,315 s each on 32 vCPUs (AMD EPYC, Intel Xeon)."]}